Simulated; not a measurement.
{"formula": "CaSiTeO6", "space_group": "P312", "property": "Raman spectrum", "method": {"name": "harmonic modes at Γ, from force constants, Born charges and Raman tensors by perturbation theory in r²SCAN, with Placzek's formula for a powder's areas at 532 nm and 300 K, off resonance", "program": "The DFT code, with our own scripts for the modes, their symmetries and their areas", "known_error": "In our tests on 40 insulators, half of 110 measured Raman lines were met within 1.4%, and nine in ten within 7%; the line of largest area was the one that is measured strongest in 8 of 10 crystals (whose spectra we took from memory), and no efficiency was set against a measured one."}, "notes": ["Strongest means of largest area. Widths aren't calculated, and a narrow line may stand taller.", "Only a few kinds of bond are examined in naming a mode's motion, so it may also stretch others.", "Stability away from Γ wasn't calculated.", "The values leave out spin–orbit coupling.", "The remaining notes are on the crystal's structure and ground state.", "The gap in r²SCAN is typically 20 to 30% too narrow, by our tests."], "values": {"lines_allowed_by_symmetry": 11, "strongest_line_cm-1": 744, "strongest_line_percent_of_area": 67, "strongest_line_efficiency_1e-9_per_cm_per_sr": 310, "total_efficiency_1e-9_per_cm_per_sr": 460, "lines": [{"frequency_cm-1": 194, "symmetry": "E", "area_percent_of_strongest": "<1", "kinetic_energy_and_motion": "Ca 85%"}, {"frequency_cm-1": 275, "symmetry": "E", "area_percent_of_strongest": 5, "kinetic_energy_and_motion": "O 98%"}, {"frequency_cm-1": 358, "symmetry": "E", "area_percent_of_strongest": "<1", "kinetic_energy_and_motion": "O 80%, Te 20%"}, {"frequency_cm-1": 385, "symmetry": "A1", "area_percent_of_strongest": 2, "kinetic_energy_and_motion": "O 100%"}, {"frequency_cm-1": 475, "symmetry": "E", "area_percent_of_strongest": 1, "kinetic_energy_and_motion": "O 84%"}, {"frequency_cm-1": 514, "symmetry": "E", "area_percent_of_strongest": 5, "kinetic_energy_and_motion": "O 50%, Si 39%"}, {"frequency_cm-1": 577, "symmetry": "E", "area_percent_of_strongest": 3, "kinetic_energy_and_motion": "O 62%, Si 37%; stretches Si–O"}, {"frequency_cm-1": 642, "symmetry": "E", "area_percent_of_strongest": 4, "kinetic_energy_and_motion": "O 91%; stretches Te–O"}, {"frequency_cm-1": 698, "symmetry": "A1", "area_percent_of_strongest": 25, "kinetic_energy_and_motion": "O 100%; stretches Si–O"}, {"frequency_cm-1": 744, "symmetry": "A1", "area_percent_of_strongest": 100, "kinetic_energy_and_motion": "O 100%; stretches Te–O"}, {"frequency_cm-1": 755, "symmetry": "E", "area_percent_of_strongest": 3, "kinetic_energy_and_motion": "O 96%; stretches Te–O"}], "optical_modes_by_where_symmetry_allows_them": {"Raman": "3A1", "infrared": "5A2", "Raman and infrared": "8E"}, "mean_electronic_permittivity": 3.22}, "structure": {"cell": {"a": 4.921, "c": 5.077}, "sites": [["Ca", "1a", 0, 0, 0], ["Si", "1d", "1/3", "2/3", 0.5], ["Te", "1f", "2/3", "1/3", 0.5], ["O", "6l", 0.019, 0.3848, 0.7034]], "relaxed_in": "r²SCAN", "starting_structure": "a calculated one, made by putting other elements into a structure from the Materials Project or the Crystallography Open Database and relaxing it with the learned potential PET-OMat"}, "ground_state": {"method": "r²SCAN", "program": "dft", "energy_above_hull_meV_per_atom": 10, "magnetic_order": "none"}, "notes_on_the_results": {"notes": ["In the vibration at 744 cm⁻¹, with the largest move of an atom taken as 0.1 Å, the first-order changes of length include +0.03 Å for Si–O (1.80 Å long), +0.09 Å for Te–O (1.92 Å long) and −0.08 Å for Ca–O (2.38 Å long).", "Polar modes are given at their transverse frequencies, with only the Raman area that is scattered within about 15 cm⁻¹ of those. Their longitudinal and oblique waves scatter at other frequencies, up to 827 cm⁻¹, and are left out of the lines, the total and the shares."]}, "run_times": {"this_property": ["r²SCAN DFPT Γ-point phonons, permittivity and Born charges with their ground state (9 atoms, 96 k-points, further k-points of its own for the field's response): 16 s on 16 vCPUs (AMD EPYC).", "r²SCAN DFPT Raman tensors and χ⁽²⁾ with their ground state (9 atoms, 48 k-points, 4×4×4 k-mesh for the density and further k-points of its own for the field's response): 29 s on 16 vCPUs (AMD EPYC).", "Together these used 12 vCPU-minutes."]}}